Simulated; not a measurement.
{"formula": "SrRuO3", "space_group": "P2_1/m", "property": "effective masses", "method": {"name": "r²SCAN without spin–orbit coupling or phonons, as the bare bands' conductivity masses, averaged over each edge's carriers at 300 K", "program": "The DFT code and BoltzTraP2 26.3.1", "known_error": "We have no test on magnets or on bands as narrow as its electrons', whose masses depend strongly on the functional, and whose real carriers often hop as small polarons."}, "notes": ["A carrier's mass is the harmonic mean over directions.", "The distance to the next band is the least at one k-point, among the states within 0.1 eV of the edge.", "The moments are held in their order, which a real crystal may have lost at 300 K. Another order, even of nearly the same energy, can halve or double a heavy mass.", "Values are capped at 50 mₑ. A heavier mass is only rough, and the interpolation's noise can make it far too light.", "The remaining notes are on the crystal's structure and ground state.", "r²SCAN can choose the wrong magnetic order, or give one to a crystal that really has none."], "caution": "Some of these results are doubtful; see the notes after them.", "structure": {"cell": {"a": 6.19, "b": 3.241, "c": 6.656, "beta": 101.65}, "sites": [["Sr", "2e", 0.1771, 0.25, 0.2772], ["Ru", "2e", 0.6689, 0.25, 0.1635], ["O", "2e", 0.1388, 0.25, 0.8735], ["O", "2e", 0.5487, 0.25, 0.8483], ["O", "2e", 0.7573, 0.25, 0.4417]], "relaxed_in": "r²SCAN", "starting_structure": "a calculated one from the Alexandria database"}, "values": {"electron_mass_mₑ": 8.6, "electron_masses_by_direction_mₑ": {"along b": 3.0, "at 3° from a": "over 50", "at 3° from the normal to the ab plane": "over 50"}, "electron_density_of_states_mass_mₑ": 14, "effective_density_of_conduction_states_at_300_K_per_cm3": 1.3e+21, "distance_to_the_next_conduction_band_of_its_spin_eV": 0.0, "hole_mass_mₑ": 2.3, "hole_masses_by_direction_mₑ": {"along b": 0.89, "along a": 4.9, "normal to the ab plane": "over 50"}, "hole_density_of_states_mass_mₑ": 5.3, "effective_density_of_valence_states_at_300_K_per_cm3": 3e+20, "distance_to_the_next_valence_band_of_its_spin_eV": 0.15}, "ground_state": {"method": "r²SCAN", "program": "dft", "energy_above_hull_meV_per_atom": 67, "magnetic_order": "antiferromagnetic"}, "notes_on_the_results": {"notes": ["Electrons: 3.05 mₑ along b, 69 at 3° from a and 210 at 3° from the normal to the ab plane, with a harmonic mean of 8.63. Their density-of-states mass, with all bands and valleys, is 13.8 mₑ. At the edge's own wavevector, the next band of its spin lies 0.06 eV higher. Among the states within 0.1 eV of the edge, that vertical distance falls to zero.", "Holes: 0.89 mₑ along b, 4.94 along a and 610 normal to the ab plane, with a harmonic mean of 2.27. Their density-of-states mass, with all bands and valleys, is 5.27 mₑ. At the edge's own wavevector, the next band of its spin lies 0.21 eV lower. Among the states within 0.1 eV of the edge, that vertical distance falls to about 0.15 eV.", "The gap of these bands, 1.05 eV, is well under HSE06's, 2.46, so their edges may be other states than the real ones, or have other shapes.", "The magnetic cell is twice as large as the crystal's primitive cell. That folds the bands, so the next band can be the same one, brought from another wavevector.", "The remaining notes are on the crystal's structure and ground state.", "The crystal lies 67 meV per atom above another structure of this formula, one from the Materials Project in space group Pnma.", "Without a U, the gap in r²SCAN of a compound with moments on an open d shell can be several times too narrow.", "The ground state leaves out spin–orbit coupling, which is strong on Ru, and can change or remove the moments, and with them the order and any gap."]}, "run_times": {"this_property": ["r²SCAN single point with band energies, 6 runs (20 atoms, 144 k-points, spin-polarised): from 11 s (bands at 2 k-points) to 64 s (bands at 320 k-points) on 16 vCPUs (AMD EPYC), summing to 3.6 min.", "BoltzTraP2, band interpolation and Boltzmann transport (20 atoms, 18 bands, 580 irreducible k-points): 8 s on 4 vCPUs (AMD EPYC).", "Together these used 59 vCPU-minutes."]}}